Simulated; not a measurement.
{"formula": "TaCo2", "space_group": "I4_1/amd", "property": "relaxed structure and ground state", "method": {"name": "HSEsol", "program": "dft", "in_general": "The crystal is relaxed with density functional theory in a plane-wave PAW code, using HSEsol, a hybrid of PBEsol with a quarter of exact exchange at short range, with spin. DFT starts from a learned potential's guess (PET-MAD or PET-OMat) where that lies near the starting structure, and from the starting structure too where the guess goes far. A few collinear magnetic orders are tried wherever a moment survives, and the relaxation keeps the starting symmetry unless such an order lowers it. All this is at 0 K, for perfectly ordered crystals, without zero-point energy, spin–orbit coupling, a Hubbard U or long-range dispersion forces. Here r²SCAN relaxes each crystal first and searches its magnetic orders. HSEsol then relaxes it again on a coarser k-mesh, and its energy is corrected to the usual mesh by the change that r²SCAN shows between the two. In HSE06, where we tested it, that leaves an error of about 2 meV per atom in an insulator, and up to 20 in a metal. Where both functionals give a crystal no moments and a gap of over 0.15 eV, and r²SCAN shows that the coarser mesh displaces its structure, that is corrected in the same way.", "caveats": ["In a magnetic alloy or element, HSEsol has several states of the d orbitals, and one of lower symmetry may lie below this one. In our tests in HSE06 one did in four of eight such metals, by 0.04 to 0.21 eV per atom. Opposed spins can themselves lower the symmetry and reach such a state, so the difference between the two orders may be off by as much.", "The hcp Co that was compared keeps the crystal's symmetry. In our tests in HSE06, a state of its d orbitals with lower symmetry lay up to 0.11 eV per atom below that, though still above fcc Co.", "HSEsol keeps HSE06's screening length, which HSE06's authors chose partly by its agreement with 13 solids' measured band gaps."]}, "notes": ["In a magnetic alloy or element, HSEsol has several states of the d orbitals, and one of lower symmetry may lie below this one. In our tests in HSE06 one did in four of eight such metals, by 0.04 to 0.21 eV per atom. Opposed spins can themselves lower the symmetry and reach such a state, so the difference between the two orders may be off by as much.", "HSEsol began from r²SCAN's result, and ran on a coarser k-mesh. Its energy is corrected to the usual mesh by the change that r²SCAN shows between the two, which in a metal leaves it uncertain by 5 to 20 meV per atom.", "The hcp Co that was compared keeps the crystal's symmetry. In our tests in HSE06, a state of its d orbitals with lower symmetry lay up to 0.11 eV per atom below that, though still above fcc Co."], "values": {"volume_Å3_per_atom": 13.11, "density_g_per_cm3": 12.62, "formation_energy_eV_per_atom": -0.008, "band_gap_eV": 0.0, "magnetic_order": "antiferromagnetic", "net_spin_moment_μB_per_formula_unit": 0.0, "largest_atomic_spin_moment_μB": 1.88}, "structure": {"origin_choice": 2, "cell": {"a": 4.615, "c": 7.387}, "sites": [["Ta", "4a", 0, 0.75, 0.125], ["Co", "8d", 0, 0, 0.5]], "relaxed_in": "HSEsol", "starting_structure": "a measured one from the Crystallography Open Database", "before_relaxation": {"space_group": "Fd-3m", "origin_choice": 2, "cell": {"a": 6.71}, "sites": [["Ta", "8a", 0.125, 0.125, 0.125], ["Co", "16d", 0.5, 0.5, 0.5]]}}, "measured": ["Measured at an unlisted temperature, in space group Fd-3m: a = 6.710 Å (Dopovidi Akademii Nauk Ukrains'koi RSR, Seriya A: Fiziko-Tekhnichni ta Matematichni Nauki, page 852, 1971; COD 1525074). The relaxed volume is 4.2% larger. The relaxed crystal is less symmetric than the measured one: its cell's shape differs by strains of up to 8.3%."], "notes_on_the_results": {"notes": ["Relaxed TaCo₂: space group I4_1/amd, 6 atoms in the primitive cell, 13.11 Å³ per atom, 12.62 g/cm³", "The crystal began in space group Fd-3m with 6 atoms in the primitive cell, and lost some of that symmetry.", "Neighbours: Ta has 12 Co (8 at 2.74 and 4 at 3.00 Å) and 4 Ta at 2.96 Å. Co has 6 Co (2 at 2.31 and 4 at 2.46 Å) and 6 Ta (4 at 2.74 and 2 at 3.00 Å) [icosahedron].", "Formation energy: −0.008 eV per atom, from bcc Ta (space group Im-3m) and ferromagnetic fcc Co (space group Fm-3m; HSEsol puts this form 172 meV per atom lower than hcp Co).", "Magnetism: antiferromagnetic, with no net moment. Spins are parallel out to 2.31 Å, and opposed in all of the Co–Co pairs at 2.46 Å. The spins form alternating (001) layers, 1.8 Å apart. The moments within atomic spheres, whose radii are about 0.4 of each atom's shortest bond and so grow with it, are Co ±1.88 μB. r²SCAN searched the magnetic orders from six collinear starts, and its best with opposed spins was then relaxed in HSEsol, as were parallel spins. In HSEsol it lies 43 meV per Co below them, give or take 30 on these k-meshes. In r²SCAN itself, the best order with opposed spins lies 35 meV per Co above parallel spins.", "r²SCAN had relaxed the crystal to 12.84 Å³ per atom.", "Band gap (HSEsol): none, so it is a metal."]}, "run_times": {"this_calculation": ["r²SCAN single point, 14 runs: from 7 s (6 atoms, 432 k-points, light settings) to 59 s (12 atoms, 216 k-points, spin-polarised, light settings) on 4 vCPUs, summing to 6.4 min.", "r²SCAN single point (12 atoms, 784 k-points, spin-polarised): 15 s on 16 vCPUs (AMD EPYC).", "r²SCAN relaxation (6 atoms, 8×8×8 k-mesh, spin-polarised, 6 steps): 23 s on 4 vCPUs (Intel Xeon).", "r²SCAN relaxation, 2 runs (spin-polarised, 7 steps): 13 s (6 atoms, 8×8×8 k-mesh) and 13 s (12 atoms, 256 k-points) on 16 vCPUs (AMD EPYC).", "HSEsol single point, 6 runs (6 atoms, 6×6×6 k-mesh, spin-polarised): 42 s to 6.1 min each on 16 vCPUs, summing to 15 min.", "HSEsol relaxation, 2 runs (6 atoms, 6×6×6 k-mesh, spin-polarised): 1.8 min (3 steps) and 16 min (5 steps) on 16 vCPUs (AMD EPYC).", "Together these used 9.5 vCPU-hours."]}}